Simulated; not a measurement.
{"formula": "C17H15NO2", "space_group": "P-1", "property": "relaxed structure and formation energy", "method": {"name": "r²SCAN+rVV10", "program": "dft", "known_error": "On molecular and organic crystals with hydrogen in our tests, none with a Hubbard U, it put 14 formation energies 0.1 eV per atom below their measured enthalpies, and made volumes 5% too small, on average. Its competing phases and elements may have used any of our builds. Put on one zero, their energies agreed within 0.13 meV per atom in nine of ten, but about one magnetic run in fifty ended in another state."}, "notes": ["The hull is built from a list of measured and predicted phases of these elements, in the same method. Most of those were relaxed by a learned potential and then loosely by DFT, which in a few left the potential's cell as it was.", "The formation energy leaves out zero-point energy, which matters with so much hydrogen.", "The cohesive energy is relative to free atoms, and not to free molecules.", "An organic compound can lie far above the hull and still keep, since its bonds change only over high barriers.", "The groups are judged by their atoms' distances, and leave out bonds to metals.", "A label such as C1 counts that element's sites, in the structure's order.", "The formation energy is relative to graphite, H₂ molecules, O₂ molecules and N₂ molecules.", "Our list of phases has no other structure of this formula, so none was compared.", "In a crystal of molecules, the gap in r²SCAN+rVV10 was typically 35 to 45% narrower than by G₀W₀ in our tests."], "structure": {"cell": {"a": 8.469, "b": 8.455, "c": 10.092, "alpha": 109.54, "beta": 101.67, "gamma": 102.7}, "sites": [["C", "2i", 0.0242, 0.0181, 0.2489], ["C", "2i", 0.0424, 0.3, 0.8622], ["C", "2i", 0.0537, 0.8634, 0.2513], ["C", "2i", 0.1027, 0.996, 0.8691], ["C", "2i", 0.1613, 0.8563, 0.8988], ["C", "2i", 0.1506, 0.6462, 0.4815], ["C", "2i", 0.1698, 0.3133, 0.9805], ["C", "2i", 0.1992, 0.159, 0.9838], ["C", "2i", 0.3229, 0.1255, 0.087], ["C", "2i", 0.3228, 0.2753, 0.6327], ["C", "2i", 0.3684, 0.4977, 0.3408], ["C", "2i", 0.3597, 0.4566, 0.7071], ["C", "2i", 0.3827, 0.852, 0.1004], ["C", "2i", 0.4093, 0.6791, 0.4185], ["C", "2i", 0.4511, 0.2374, 0.2083], ["C", "2i", 0.4358, 0.207, 0.5682], ["C", "2i", 0.4855, 0.4293, 0.2794], ["H", "2i", 0.019, 0.4199, 0.8586], ["H", "2i", 0.099, 0.1455, 0.3361], ["H", "2i", 0.0693, 0.5679, 0.3685], ["H", "2i", 0.0902, 0.7346, 0.5423], ["H", "2i", 0.152, 0.8693, 0.3418], ["H", "2i", 0.1746, 0.5584, 0.5363], ["H", "2i", 0.2425, 0.4407, 0.0678], ["H", "2i", 0.2041, 0.1862, 0.6247], ["H", "2i", 0.2487, 0.4081, 0.3293], ["H", "2i", 0.2701, 0.5106, 0.7557], ["H", "2i", 0.3327, 0.7115, 0.0305], ["H", "2i", 0.3635, 0.8744, 0.2081], ["H", "2i", 0.4064, 0.0662, 0.5086], ["H", "2i", 0.4605, 0.8165, 0.7408], ["H", "2i", 0.5186, 0.8973, 0.1154], ["O", "2i", 0.1079, 0.6964, 0.8261], ["O", "2i", 0.307, 0.758, 0.4865], ["N", "2i", 0.2936, 0.9421, 0.0284]], "relaxed_in": "r²SCAN+rVV10", "before_relaxation": {"source": "a measured one from the Crystallography Open Database", "space_group": "P-1", "cell": {"a": 8.515, "b": 8.626, "c": 10.788, "alpha": 110.32, "beta": 103.93, "gamma": 101.95}, "sites": [["C", "2i", 0.0211, 0.015, 0.2469], ["C", "2i", 0.0481, 0.2977, 0.8641], ["C", "2i", 0.0477, 0.8623, 0.2477], ["C", "2i", 0.1031, 0.9973, 0.8691], ["C", "2i", 0.1591, 0.8582, 0.8973], ["C", "2i", 0.1616, 0.6484, 0.4815], ["C", "2i", 0.1728, 0.3102, 0.98], ["C", "2i", 0.1995, 0.1573, 0.9825], ["C", "2i", 0.3194, 0.1237, 0.0858], ["C", "2i", 0.3391, 0.2844, 0.6501], ["C", "2i", 0.3686, 0.4944, 0.3408], ["C", "2i", 0.3763, 0.4639, 0.718], ["C", "2i", 0.3763, 0.8494, 0.093], ["C", "2i", 0.4088, 0.6736, 0.4107], ["C", "2i", 0.4398, 0.2326, 0.2085], ["C", "2i", 0.4441, 0.2165, 0.5851], ["C", "2i", 0.4771, 0.4248, 0.2767], ["H", "2i", 0.0282, 0.3986, 0.8611], ["H", "2i", 0.0844, 0.1223, 0.3218], ["H", "2i", 0.0844, 0.5789, 0.3869], ["H", "2i", 0.1078, 0.7213, 0.5339], ["H", "2i", 0.1308, 0.867, 0.324], ["H", "2i", 0.1909, 0.5735, 0.5249], ["H", "2i", 0.2371, 0.4179, 0.0541], ["H", "2i", 0.2421, 0.21, 0.6489], ["H", "2i", 0.2691, 0.4205, 0.3367], ["H", "2i", 0.3027, 0.5092, 0.7598], ["H", "2i", 0.3321, 0.7267, 0.0335], ["H", "2i", 0.3595, 0.8697, 0.1814], ["H", "2i", 0.4168, 0.0962, 0.538], ["H", "2i", 0.4934, 0.8157, 0.7441], ["H", "2i", 0.496, 0.8913, 0.1085], ["O", "2i", 0.1057, 0.7006, 0.8242], ["O", "2i", 0.3122, 0.7546, 0.4796], ["N", "2i", 0.2876, 0.9409, 0.0258]]}}, "values": {"formation_energy_eV_per_atom": -0.112, "energy_above_hull_meV_per_atom": 188, "cohesive_energy_eV_per_atom": 5.16, "band_gap_eV": 2.59, "gap_is_direct": false, "least_direct_gap_eV": 2.63, "density_g_per_cm3": 1.39, "volume_Å3_per_atom": 9.05, "magnetic_order": "none", "covalent_groups_of_non_metals_per_formula_unit": {"C17H15NO2": 1}, "dimensions_of_bonding": 0, "is_polar": false, "nearest_neighbours_Å": {"C–H": 1.08, "C–O": 1.23, "C–C": 1.35, "C–N": 1.38}, "neighbours": {"C1, C2, C3, C7, C10, C11, C12, C15 and C16": "1 H at 1.08 to 1.09 Å and 2 C at 1.35 to 1.47 Å (C–C–C 118 to 126°)", "C4, C8 and C17": "3 C at 1.39 to 1.47 Å", "C5": "1 O at 1.23 Å, 1 N at 1.38 Å and 1 C at 1.47 Å", "C6": "3 H at 1.09 Å and 1 O at 1.43 Å", "C9": "2 C at 1.35 and 1.47 Å and 1 N at 1.40 Å", "C13": "3 H at 1.09 Å and 1 N at 1.44 Å", "C14": "1 O at 1.36 Å and 2 C at 1.39 and 1.40 Å", "H1, H2, H3, H4, H5, H6, H7, H8, H9, H10, H11, H12, H13, H14 and H15": "1 C at 1.08 to 1.09 Å", "O1": "1 C at 1.23 Å", "O2": "2 C at 1.36 and 1.43 Å (118° apart)", "N": "3 C (1 at 1.38, 1 at 1.40 and 1 at 1.44 Å)"}, "lowest_mixture_of_other_formulas": [{"formula": "C", "share_of_atoms": 0.429}, {"formula": "CH4", "space_group": "I-43m", "share_of_atoms": 0.286, "formation_energy_eV_per_atom": -0.258, "structure_is_from": "the Materials Project"}, {"formula": "NH3·H2O", "space_group": "Pbca", "share_of_atoms": 0.2, "formation_energy_eV_per_atom": -0.675}, {"formula": "H2O", "space_group": "R-3", "share_of_atoms": 0.086, "formation_energy_eV_per_atom": -1.067, "structure_is_from": "the Materials Project"}], "energy_above_that_mixture_meV_per_atom": 188}, "measured": ["Measured at 298 K: a = 8.515 Å, b = 8.626 Å, c = 10.788 Å, α = 110.32°, β = 103.93° and γ = 101.95° (Journal of Organic Chemistry, 2013; COD 4028865). The relaxed volume is 7.3% smaller. In the measured cell, the relaxed fractional coordinates put every atom but H within 0.19 Å of its measured place, and every H within 0.34 Å. A measured place of H is often rough, above all where it was found with X-rays, which hardly see H and put it too near the atom that it is bonded to."], "notes_on_the_results": {"notes": ["DFT reaches this structure both by itself and after a learned potential has taken the relaxation's first steps. No distortion of lower symmetry was looked for, except any that an order of spins or orbitals brings, so the crystal may be unstable against one.", "Its volume ends 7% smaller and its cell's c ends 6% shorter than in the measured structure from which it began. The calculation leaves out thermal and zero-point expansion.", "The strongest bonds, judged by their lengths, form separate C₁₇H₁₅O₂N groups, and the shortest contact between those is H–H at 2.13 Å. Between atoms other than H it is C–C at 3.31 Å.", "No moments survive from a start with parallel spins.", "The band gap is indirect, from a point near k = (0.2, 0, −0.42) to the zone-boundary point k = (0.5, −0.5, 0.5). The least direct gap lies at the zone-boundary point k = (0.5, −0.5, 0.5). Here k is in the reciprocal axes of the conventional cell."]}, "run_times": {"relaxation_and_ground_state": ["The learned potential PET-MAD, first guess at the structure, which DFT may not use (70 atoms): 46 s on 4 vCPUs (AMD EPYC).", "r²SCAN+rVV10 single point, 2 runs (70 atoms, 18 k-points, spin-polarised): 10 to 31 s each on 16 vCPUs.", "r²SCAN+rVV10 relaxation, 5 runs (70 atoms): from 7 s (18 k-points, 2 steps) to 68 s (18 k-points, 17 steps) on 16 vCPUs, summing to 1.9 min.", "r²SCAN+rVV10 single point with band energies, 2 runs (70 atoms, 18 k-points): 30 s (bands at 38 k-points) and 62 s (bands at 97 k-points) on 16 vCPUs (Intel Xeon).", "Together these used 69 vCPU-minutes."]}}